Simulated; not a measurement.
{"property": "capture of carriers at a defect's level", "host": "wurtzite AlN", "formula": "AlN", "space_group": "P6_3mc", "defect": "C on a site of N next to Li on a site of Al", "symbol": "C_N–Li_Al", "level": "(+1/0)", "method": "Every value is calculated by DFT, and not measured, in our plane-wave PAW DFT code. Each is under its method's name: the screened hybrid HSE06; DD-r²SCAN, which is r²SCAN with a share of 1/ε∞ = 0.236 of unscreened exact exchange; the middle-range hybrid HISS; or plain r²SCAN, whose gap is too narrow. The cell has 160 sites, on r²SCAN's lattice, with one mean-value k-point and smooth cutoffs centred on 480 eV (HSE06 and HISS) and 510 eV (DD-r²SCAN and r²SCAN). Each charge's start came from a search of many sites, shapes and spins in r²SCAN and HSE06, on an earlier build. HSE06 relaxed those starts. To find two states that a downhill path joins, one charge's structure is then given the other charge and relaxed. Each method relaxed both states at those spins, and followed each along the line through the minima, with closed shells kept unpolarised. Lower electronic states were searched for at both minima's structures, and not at the other points. The points take a looser SCF tolerance than the default, which moved a test's energy by under 0.2 meV. Where the carrier leaves its orbital on the defect, the difference of the two curves is extended as a straight line. Levels have Kumagai and Oba's correction (Phys. Rev. B 89, 195205), and count from that method's own band edges. The ions beyond the cell are added, as a second vibration that a point charge displaces, to the relaxation energies, Huang–Rhys factors, light, barriers and cross-sections. Cross-sections follow Alkauskas, Yan and Van de Walle (Phys. Rev. B 90, 075202), on each method's anharmonic curves. All take HSE06's electron–phonon coupling with the bands within 26 meV of the edge, uncorrected for the cell's charge, and a point charge's Sommerfeld factor at HSE06's harmonic mean mass. That analysis is by our own code. There is no spin–orbit coupling, dispersion term, vibrational entropy or narrowing of the gap by vibrations.", "lab_check": {"result": "This kind missed most of the marks that were set before it was compared with measurements. Only its levels passed. The figures are HSE06's, mostly for Si, Ge and GaN, and no gate oxide or silicon nitride was checked.", "levels": "Passed in HSE06 and DD-r²SCAN, and missed in the other two. 55 of 57 were found, and missed by 0.13 eV on average (10% of the gap), and by up to 0.67. DD-r²SCAN's missed by 0.13, HISS's by 0.18 and r²SCAN's by 0.28. Differences within a host missed by 0.14 eV, which is 90% of their mean size, though those over 0.2 eV had the right sign in 93% of pairs. The only three in oxides (Ga₂O₃ and ZnO) were all about 0.4 eV too shallow (34 to 71% of their depth). HSE06's gaps of GaN and AlN are 8% too narrow, and the other hybrids' 5 to 16% too wide. Oxides' gaps may be further off.", "relaxation_energies": "Missed. 20 were too large by 0.17 eV on average (53% of the measured mean), as an offset and not a factor, and the other hybrids' were larger still. In GaN about 0.07 eV of that comes from how the measured ones are defined. Changes within a host were good to 28%, and those over 0.1 eV had the right sign in 96% of pairs. Ten phonon energies were 37% too low, largely as they leave out the ions beyond the cell.", "light": "Missed. All 16 energies were too low, by 0.45 eV on average (17%; DD-r²SCAN's missed by 12% and HISS's by 11%) and by up to 1.3 in ZnO, though changes over 0.2 eV within a host all had the right sign. Ten widths in GaN were within 11% on average, but their order was unreliable.", "cross_sections": "Missed badly. 30 of 44 got a value. The 16 that release under three times their relaxation energy were off by a median factor of 10, and by up to 10⁵. The other 14 were off by a median factor of about 6,000, and by up to 10¹⁰ or more, nearly all too low, as were all 7 at attractive centres.", "barriers": "Missed. The cross-sections' own had a value for only 11, which missed by 0.02 eV on average, or as much as their size. Of the 16 classical barriers on the curves, 8 were under 0.1 eV, and the rest were 0.12 to 2.3 eV. So a high barrier or a small cross-section here doesn't show that the real capture is slow."}, "known_error": "A random sample, of 69 levels of 25 defects, was repeated in HSE06 in a cell about twice as large, at one k-point. In gaps over 2 eV the levels moved by 0.3% of the gap on average, the relaxation energies by 1.5% of their mean and the barriers by 5% of theirs. In narrower gaps those were 1.3%, 7% and 27%, the last mostly in a few cases. Cross-sections typically moved under twofold, but at worst by over 10⁵ (in Ge). By the later, fuller set of those repeats, about one in nine distances between the minima, and one in seven Huang–Rhys factors, moved by 10% or more. Searching 26 crossings in all coordinates changed their barriers by about 20% of their mean, and lowered 5 by over 0.1 eV. In a small cell, VASP's HSE06 repeated 172 sums of the two relaxation energies to 0.3% of their mean in the wider gaps, and to 0.5% in the narrower. In one more it ended in another electronic state, and was 55% higher. A barrier that rests on an extended curve is rough. Searching 61 defects again, with three times the random moves, found a lower state at 7 of their 183 stable charges (4%).", "definitions": "Q is the mass-weighted distance along the straight line from the higher charge's minimum (x = 0) to the lower's (x = 1). A charge's relaxation energy is its energy at the other's structure above its own minimum. Its phonon energy is from the cell's curvature along Q about that minimum, and its Huang–Rhys factor counts the phonons in its relaxation. A barrier on the curves is the least classical energy at which the two states meet, with the carrier at its band's edge. Tunnelling or a crossing off the line can make a real activation energy far lower, and a repulsive centre's field adds to it. Marcus's is (released − λ)²/4λ, for the mean relaxation energy λ, where the two are within twofold. A capture is inverted if it releases more than the final charge's relaxation energy. Light's energies are vertical ones, between the level and that band's edge. They're given where they lie in the gap and both charges keep the carrier on the defect, and don't show that it glows. A width is at half height, for a Gaussian. It takes one vibration along the line for all those in the cell, and so is narrower than they would give wherever soft and stiff ones both take part. A cross-section is for direct capture by many phonons alone, into one final structure, and is the coefficient over √(3kT/m), with the density-of-states mass. It leaves out capture through excited or hydrogen-like states, other vibrations, Auger capture and light, so a real one can be far larger. The carrier is taken to be in its band, though many oxides trap holes by themselves. A host's atom between the sites, with an empty site beside it, has sometimes just swung aside by about 1 Å, with its bonds whole. A small v is a vacancy.", "notes_with_values_in_HSE06_unless_they_name_another_method": ["Some of these results are doubtful; see the notes after them."], "band_gap_eV": {"HSE06": 5.59, "DD-r²SCAN": 6.65, "HISS": 6.62, "r²SCAN": 4.91}, "level_above_valence_band_eV": {"HSE06": 1.29, "DD-r²SCAN": 1.66, "HISS": 1.71, "r²SCAN": 0.66}, "distance_between_the_minima_u½Å": {"HSE06": 1.75, "DD-r²SCAN": 2.08, "HISS": 2.26, "r²SCAN": 1.64}, "longest_move_of_an_atom_Å": {"HSE06": 0.25, "DD-r²SCAN": 0.3, "HISS": 0.32, "r²SCAN": 0.26}, "part_of_each_relaxation_energy_from_ions_beyond_the_cell_eV": 0.2, "states": [{"charge": 1, "net_spin_μB": 0, "structure_in_HSE06": "One C lies between the sites, with 1 N at 1.35 Å and 2 Al at 1.91 to 2.34 Å. One Li lies 0.43 Å from a 4-fold site of Al, with 3 N at 1.89 to 2.01 Å. A 4-fold site of N is empty, 1.39 Å from the C and 2.33 Å from the Li. Those two atoms are 3.54 Å apart. Of the host's other atoms, these have drawn together: Al–Al from 3.07 to 2.50 Å, Al–Al from 3.07 to 2.49 Å and N–Al from 3.08 to 1.95 Å. Of the host's other atoms, these have drawn apart: Al–N from 1.90 to 2.74 Å.", "relaxation_energy_eV": {"HSE06": 1.11, "DD-r²SCAN": 1.22, "HISS": 1.34, "r²SCAN": 0.86}, "phonon_energy_meV": {"HSE06": 52, "DD-r²SCAN": 49, "HISS": 47, "r²SCAN": 52}, "Huang_Rhys_factor": {"HSE06": 19.0, "DD-r²SCAN": 23.0, "HISS": 26.0, "r²SCAN": 14.0}}, {"charge": 0, "net_spin_μB": 1, "structure_in_HSE06": "One C lies between the sites, with 1 N at 1.54 Å and 4 Al at 1.90 to 2.27 Å. One Li lies 0.40 Å from a 4-fold site of Al, with 3 N at 1.89 to 2.00 Å. A 4-fold site of N is empty, 1.18 Å from the C and 2.30 Å from the Li. Those two atoms are 3.37 Å apart. Of the host's other atoms, these have drawn together: Al–Al from 3.07 to 2.53 Å, Al–Al from 3.07 to 2.53 Å and N–Al from 3.08 to 2.01 Å. Of the host's other atoms, these have drawn apart: Al–N from 1.90 to 2.63 Å.", "relaxation_energy_eV": {"HSE06": 1.21, "DD-r²SCAN": 1.31, "HISS": 1.37, "r²SCAN": 1.12}, "phonon_energy_meV": {"HSE06": 54, "DD-r²SCAN": 49, "HISS": 48, "r²SCAN": 54}, "Huang_Rhys_factor": {"HSE06": 20.0, "DD-r²SCAN": 24.0, "HISS": 26.0, "r²SCAN": 19.0}}], "electron_capture": {"reaction": "C_N–Li_Al(+1) + e⁻ → C_N–Li_Al(0)", "centre": "attractive", "energy_released_eV": {"HSE06": 4.31, "DD-r²SCAN": 4.99, "HISS": 4.91, "r²SCAN": 4.25}, "barrier_rests_on_an_extended_curve_in": "DD-r²SCAN and HISS", "barrier_on_the_curves_eV": {"HSE06": "over 2.5", "DD-r²SCAN": "over 2.5", "HISS": "over 2.5", "r²SCAN": "over 2.5"}, "Marcus's_barrier_eV": {"HSE06": 2.14, "DD-r²SCAN": "over 2.5", "HISS": 2.33, "r²SCAN": "over 2.5"}, "emitted_light_eV": {"HSE06": 3.1, "DD-r²SCAN": 3.68, "HISS": 3.54, "r²SCAN": 3.13}, "its_width_at_0_K_eV": {"HSE06": 0.63, "DD-r²SCAN": 0.62, "HISS": 0.61, "r²SCAN": 0.63}, "absorbed_light_that_frees_the_carrier_eV": {"HSE06": 5.42, "DD-r²SCAN": 6.21, "HISS": 6.25}, "doubts_on_the_cross_section": "In HSE06 the capture releases over three times its relaxation energy, where one vibration gives far too little, and other routes usually take over. An attractive centre often captures much faster through its hydrogen-like states.", "direct_multiphonon_cross_section_at_300_K_cm²": {"HSE06": "under 1e-24", "DD-r²SCAN": "under 1e-24", "HISS": "under 1e-24", "r²SCAN": "under 1e-24"}, "in_HSE06": {"coupling_eV_per_u½Å": 0.0089, "coupling_taken_at": "C_N–Li_Al(0)", "Sommerfeld_factor_at_300_K": 11.0}}, "hole_capture": {"reaction": "C_N–Li_Al(0) + h⁺ → C_N–Li_Al(+1)", "centre": "neutral", "energy_released_eV": {"HSE06": 1.29, "DD-r²SCAN": 1.66, "HISS": 1.71, "r²SCAN": 0.66}, "barrier_on_the_curves_eV": {"HSE06": 0.01, "DD-r²SCAN": 0.07, "HISS": 0.04, "r²SCAN": 0.02}, "Marcus's_barrier_eV": {"HSE06": 0.0, "DD-r²SCAN": 0.03, "HISS": 0.02, "r²SCAN": 0.03}, "emitted_light_eV": {"HSE06": 0.18, "DD-r²SCAN": 0.44, "HISS": 0.37}, "absorbed_light_that_frees_the_carrier_eV": {"HSE06": 2.49, "DD-r²SCAN": 2.96, "HISS": 3.08, "r²SCAN": 1.78}, "doubts_on_the_cross_section": "The coupling along the line is very weak, as it is where symmetry forbids it, so other vibrations, or a band just past the edge, may carry the capture.", "direct_multiphonon_cross_section_at_300_K_cm²": {"HSE06": 6.1e-17, "DD-r²SCAN": 2.8e-17, "HISS": 5e-17, "r²SCAN": 4.6e-17}, "its_range_among_the_hybrids_in_decades": 0.3, "in_HSE06": {"coupling_eV_per_u½Å": 0.003, "coupling_taken_at": "C_N–Li_Al(+1)", "Sommerfeld_factor_at_300_K": 1.0, "coefficient_at_300_K_cm³_per_s": 5.7e-10, "cross_section_cm²": {"150 K": 8.6e-17, "450 K": 4.9e-17}, "its_activation_energy_near_300_K_eV": -0.01}}, "agreement_between_methods": {"the_level_lies": {"in the gap's lower half": "HSE06, DD-r²SCAN, HISS and r²SCAN"}, "the_lower_barrier_on_the_curves_is": {"the hole's": "HSE06, DD-r²SCAN, HISS and r²SCAN"}, "the_electron's_capture_is": {"inverted": "HSE06, DD-r²SCAN, HISS and r²SCAN"}, "the_hole's_capture_is": {"inverted": "HSE06, DD-r²SCAN and HISS", "not inverted": "r²SCAN"}, "range_of_λ_among_the_hybrids_as_percent_of_its_mean": 16}, "atoms_in_HSE06": {"orbital_that_takes_the_carrier": "By Löwdin's projections at x = 0.5 and one k-point, which can make like atoms differ, it has 48% on C1 (mostly p), 14% on N1 (mostly p) and 5% on Al3 (mostly p), and 2% on the half of the atoms that is furthest from the defect.", "bonds_and_near_distances_that_change_most_Å_from_+1_to_0": ["Al3–C1 2.556 → 2.207", "Al2–C1 2.413 → 2.206", "N1–C1 1.350 → 1.543", "Al6–N1 2.160 → 2.041", "Al5–N1 2.151 → 2.041", "Al4–C1 2.336 → 2.271"], "columns": "atom | place at x = 0, in Å from the defect's middle | move to x = 1, in Å | moments at x = 0 and 1, in μB | Bader charges likewise", "nearest_atoms": ["C1 | -0.03 -0.58 1.50 | 0.05 0.23 -0.09 | 0.00 0.48 | -0.68 -1.42", "Li1 | 0.02 0.31 -1.92 | 0.00 0.00 0.03 | 0.00 0.00 | 0.86 0.86", "N1 | 0.00 -1.18 2.71 | 0.02 -0.04 -0.02 | 0.00 0.10 | -1.87 -1.89", "N2 | -1.63 1.21 -2.11 | 0.00 -0.01 0.00 | 0.00 0.00 | -2.44 -2.45", "N3 | 1.67 1.22 -2.10 | 0.00 -0.01 -0.01 | 0.00 0.00 | -2.44 -2.45", "Al1 | 0.03 -1.81 0.05 | -0.01 0.08 0.06 | 0.00 0.03 | 2.45 2.45", "N4 | 0.02 -1.70 -1.90 | 0.00 0.01 0.00 | 0.00 0.00 | -2.49 -2.49", "Al2 | -1.61 1.21 1.15 | 0.03 -0.06 0.01 | 0.00 0.07 | 2.41 2.44", "Al3 | 1.70 1.25 1.12 | -0.08 -0.11 0.03 | 0.00 0.07 | 2.42 2.44", "Al4 | 0.00 0.50 3.58 | 0.02 -0.05 -0.03 | 0.00 0.02 | 2.49 2.49", "Al5 | -1.59 -2.42 3.46 | 0.06 0.07 -0.06 | 0.00 0.02 | 2.47 2.47", "Al6 | 1.61 -2.42 3.45 | -0.04 0.08 -0.05 | 0.00 0.02 | 2.46 2.47"]}, "curves_in_HSE06": {"columns": "x | Q in u½Å | the cell's energy in eV above its own minimum, of C_N–Li_Al(+1) | of C_N–Li_Al(0). Brackets mark a point that the curve leaves out, as one charge's electrons are changing their state there or before it, and a dash one that wasn't obtained.", "points": ["-1.58 | -2.78 | 2.576 | 6.052", "-1.15 | -2.02 | 1.394 | 4.348", "-0.76 | -1.33 | 0.603 | 2.975", "-0.38 | -0.66 | 0.147 | 1.867", "0.00 | 0.00 | 0.000 | 1.009", "0.25 | 0.44 | 0.062 | 0.576", "0.50 | 0.88 | 0.243 | 0.260", "0.75 | 1.32 | 0.531 | 0.066", "1.00 | 1.75 | 0.908 | 0.000", "1.36 | 2.39 | 1.559 | 0.148", "1.73 | 3.04 | (2.278) | 0.611", "2.09 | 3.67 | (3.109) | 1.405", "2.48 | 4.35 | – | 2.566"]}, "host_crystal": {"primitive_cell_Å": ["3.1071 0.0000 0.0000", "-1.5536 2.6908 0.0000", "0.0000 0.0000 4.9789"], "supercell_matrix": [[-4, 0, 0], [1, -2, 2], [2, 5, 0]], "nearest_image_Å": 12.4, "means_over_directions_in_r²SCAN": {"optical_permittivity": 4.24, "static_permittivity": 8.23, "mean_longitudinal_optical_phonon_meV": 113}, "masses_of_one_band_and_valley_in_HSE06": {"electron": {"density_of_states": 0.3, "harmonic_mean": 0.3}, "hole": {"density_of_states": 1.6, "harmonic_mean": 0.64}}}, "notes_on_the_results": {"notes_with_values_in_HSE06_unless_they_name_another_method": ["This C_N–Li_Al(+1) lies 0.77 eV above the lowest that was found at that charge, and so is metastable. The level between the two charges' lowest states is at 2.05 eV from the valence band's edge.", "In C_N–Li_Al(+1), C has left its site.", "C_N–Li_Al(+1) is never the lowest charge (a negative U), by at least 0.48 eV: +2 and -1 are equal at 1.79 eV from the valence band's edge.", "At its own structure C_N–Li_Al(+1) has a lower electronic state than the one whose values are given: by 0.05 eV in HSE06 (net spin 0 μB), 0.13 eV in DD-r²SCAN (net spin 0 μB), 0.06 eV in HISS (net spin 0 μB) and 0.11 eV in r²SCAN (net spin 0 μB).", "At the other charge's structure C_N–Li_Al(+1) has a lower electronic state than the one whose values are given: by 0.31 eV in HSE06 (net spin 2 μB), 0.46 eV in DD-r²SCAN (net spin 2 μB), 0.42 eV in HISS (net spin 2 μB) and 0.26 eV in r²SCAN (net spin 2 μB).", "In C_N–Li_Al(0), C has left its site.", "C_N–Li_Al(0) is never the lowest charge (a negative U), by at least 0.74 eV: +2 and -1 are equal at 1.79 eV from the valence band's edge."]}, "run_times": ["HSE06 relaxation and search for lower electronic states in our DFT code, 4 runs (160 atoms): 18 to 115 s each on one H100.", "HSE06 in our DFT code: both charges' relaxations, the points of both curves, and the searches for lower electronic states (160 atoms): 211 s on one H100.", "HSE06 relaxation of the perfect supercell, and band edges in the primitive cell, in our DFT code (160 atoms): 16 s on one H200.", "HSE06 electron–phonon couplings with the band edges in our DFT code (160 atoms): 121 s on one H100.", "DD-r²SCAN in our DFT code: both charges' relaxations, the points of both curves, and the searches for lower electronic states (160 atoms): 295 s on one H100.", "DD-r²SCAN relaxation of the perfect supercell, and band edges in the primitive cell, in our DFT code (160 atoms): 17 s on one H200.", "HISS in our DFT code: both charges' relaxations, the points of both curves, and the searches for lower electronic states (160 atoms): 327 s on one H100.", "HISS relaxation of the perfect supercell, and band edges in the primitive cell, in our DFT code (160 atoms): 34 s on one H200.", "r²SCAN in our DFT code: both charges' relaxations, the points of both curves, and the searches for lower electronic states (160 atoms): 1,991 s on 32 vCPUs (AMD EPYC 9755).", "r²SCAN relaxation of the perfect supercell, and band edges in the primitive cell, in our DFT code (160 atoms): 12 s on one H200."]}